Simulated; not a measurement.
{"series": "Responses to fields and strains: ZrO2 with n Ti on cation sites, in a cell of 32 formula units, as a (001) film at +2% strain", "what_changes": "the number n", "about": "These values are gathered from the members' own records, and the series may have further members that aren't given here. A pair of members is compared in the methods that have both. The methods disagree on it if two put it in opposite orders, each by more than any stated margin, and it's otherwise too close to tell if one is within that margin. Signs are counted likewise. A percentage is null where the mean size is within the margin. Agreement between methods doesn't show that they're right.", "quantities": [{"quantity": "the polar phase's static permittivity normal to the film", "methods_and_checks": ["DFT, for one domain at 0 K, from structures that the learned potential PET-MAD proposed. Each functional has its own relaxations. Against measurements, the static permittivity of stress-free cells in r²SCAN+rVV10 had errors of −31 to +145% (8 values) in HfO2 and its alloys and −11 to +27% (6 values) in ZrO2 and its alloys."], "members": [{"member": "n = 0 (Zr32O64)", "r²SCAN+rVV10": 28.6, "r²SCAN": 29.8, "PBEsol": 29.5, "LDA": 27.0}, {"member": "n = 2 (Zr30Ti2O64)", "r²SCAN+rVV10": 31.8, "r²SCAN": 34.0, "PBEsol": 32.7, "LDA": 30.2}, {"member": "n = 4 (Zr28Ti4O64)", "note": "In r²SCAN+rVV10 the polar cell lies 25% of the way from the pure phase to the tetragonal phase, so its piezoelectric constants can be far from an undistorted one's.", "r²SCAN+rVV10": 48.6, "PBEsol": 51.8, "LDA": 34.5}], "agreement": {"margin": 0.3, "all methods": {"on_each_member's_sign": {"agree": 3, "disagree": 0}, "on_each_pair's_order": {"agree": 3, "disagree": 0}}, "PBEsol against r²SCAN+rVV10": {"on_each_member's_sign": {"agree": 3, "disagree": 0}, "on_each_pair's_order": {"agree": 3, "disagree": 0}, "mean_difference": 1.67, "mean_absolute_difference_as_percent_of_the_mean_size": 4.6, "mean_absolute_difference_in_changes_between_members_as_percent_of_their_mean_size": 11.5}, "LDA against r²SCAN+rVV10": {"on_each_member's_sign": {"agree": 3, "disagree": 0}, "on_each_pair's_order": {"agree": 3, "disagree": 0}, "mean_difference": -5.77, "mean_absolute_difference_as_percent_of_the_mean_size": 15.9, "mean_absolute_difference_in_changes_between_members_as_percent_of_their_mean_size": 62.5}, "r²SCAN against r²SCAN+rVV10": {"on_each_member's_sign": {"agree": 2, "disagree": 0}, "on_each_pair's_order": {"agree": 1, "disagree": 0}, "mean_difference": 1.7, "mean_absolute_difference_as_percent_of_the_mean_size": 5.6, "mean_absolute_difference_in_changes_between_members_as_percent_of_their_mean_size": 31.3}}}, {"quantity": "the polar phase's e33, in C/m²", "methods_and_checks": ["DFT, for one domain at 0 K, from structures that the learned potential PET-MAD proposed. Each functional has its own relaxations. Signs are for an axis along the polarisation, as counted from the fluorite structure. This quantity wasn't checked against measurements in HfO2 or ZrO2."], "members": [{"member": "n = 0 (Zr32O64)", "r²SCAN+rVV10": -2.28, "r²SCAN": -2.16, "PBEsol": -2.19, "LDA": -2.35}, {"member": "n = 2 (Zr30Ti2O64)", "r²SCAN+rVV10": -2.28, "r²SCAN": -2.24, "PBEsol": -2.18, "LDA": -2.52}, {"member": "n = 4 (Zr28Ti4O64)", "note": "In r²SCAN+rVV10 the polar cell lies 25% of the way from the pure phase to the tetragonal phase, so its piezoelectric constants can be far from an undistorted one's.", "r²SCAN+rVV10": -3.74, "PBEsol": -4.0, "LDA": -2.69}], "agreement": {"margin": 0.015, "all methods": {"on_each_member's_sign": {"agree": 3, "disagree": 0}, "on_each_pair's_order": {"agree": 2, "disagree": 0, "too_close_to_tell": 1}}, "PBEsol against r²SCAN+rVV10": {"on_each_member's_sign": {"agree": 3, "disagree": 0}, "on_each_pair's_order": {"agree": 2, "disagree": 0, "too_close_to_tell": 1}, "mean_difference": -0.0233, "mean_absolute_difference_as_percent_of_the_mean_size": 5.4, "mean_absolute_difference_in_changes_between_members_as_percent_of_their_mean_size": 24.7}, "LDA against r²SCAN+rVV10": {"on_each_member's_sign": {"agree": 3, "disagree": 0}, "on_each_pair's_order": {"agree": 2, "disagree": 0, "too_close_to_tell": 1}, "mean_difference": 0.247, "mean_absolute_difference_as_percent_of_the_mean_size": 16.4, "mean_absolute_difference_in_changes_between_members_as_percent_of_their_mean_size": 88.4}, "r²SCAN against r²SCAN+rVV10": {"on_each_member's_sign": {"agree": 2, "disagree": 0}, "on_each_pair's_order": {"agree": 0, "disagree": 0, "too_close_to_tell": 1}, "mean_difference": 0.08, "mean_absolute_difference_as_percent_of_the_mean_size": 3.5, "mean_absolute_difference_in_changes_between_members_as_percent_of_their_mean_size": null}}}, {"quantity": "the polar phase's d33 with its plane clamped, in pm/V", "methods_and_checks": ["DFT, for one domain at 0 K, from structures that the learned potential PET-MAD proposed. Each functional has its own relaxations. Signs are for an axis along the polarisation, as counted from the fluorite structure. This quantity wasn't checked against measurements in HfO2 or ZrO2."], "members": [{"member": "n = 0 (Zr32O64)", "r²SCAN+rVV10": -6.64, "r²SCAN": -6.19, "PBEsol": -6.59, "LDA": -6.95}, {"member": "n = 2 (Zr30Ti2O64)", "note": "Its own record lists a doubt. The polar phase's softest strain has a modulus of 52 GPa in r²SCAN+rVV10, 33 GPa in r²SCAN, 50 GPa in PBEsol and 60 GPa in LDA, so the constants d that involve it are uncertain.", "r²SCAN+rVV10": -6.68, "r²SCAN": -6.75, "PBEsol": -6.63, "LDA": -7.7}, {"member": "n = 4 (Zr28Ti4O64)", "note": "In r²SCAN+rVV10 the polar cell lies 25% of the way from the pure phase to the tetragonal phase, so its piezoelectric constants can be far from an undistorted one's. The polar phase's softest strain has a modulus of 20 GPa in r²SCAN+rVV10, 15 GPa in PBEsol and 50 GPa in LDA, so the constants d that involve it are uncertain.", "r²SCAN+rVV10": -11.31, "PBEsol": -13.04, "LDA": -8.22}], "agreement": {"margin": 0.05, "all methods": {"on_each_member's_sign": {"agree": 3, "disagree": 0}, "on_each_pair's_order": {"agree": 2, "disagree": 0, "too_close_to_tell": 1}}, "PBEsol against r²SCAN+rVV10": {"on_each_member's_sign": {"agree": 3, "disagree": 0}, "on_each_pair's_order": {"agree": 2, "disagree": 0, "too_close_to_tell": 1}, "mean_difference": -0.543, "mean_absolute_difference_as_percent_of_the_mean_size": 7.4, "mean_absolute_difference_in_changes_between_members_as_percent_of_their_mean_size": 38.1}, "LDA against r²SCAN+rVV10": {"on_each_member's_sign": {"agree": 3, "disagree": 0}, "on_each_pair's_order": {"agree": 2, "disagree": 0, "too_close_to_tell": 1}, "mean_difference": 0.587, "mean_absolute_difference_as_percent_of_the_mean_size": 17.9, "mean_absolute_difference_in_changes_between_members_as_percent_of_their_mean_size": 88.0}, "r²SCAN against r²SCAN+rVV10": {"on_each_member's_sign": {"agree": 2, "disagree": 0}, "on_each_pair's_order": {"agree": 0, "disagree": 0, "too_close_to_tell": 1}, "mean_difference": 0.19, "mean_absolute_difference_as_percent_of_the_mean_size": 3.9, "mean_absolute_difference_in_changes_between_members_as_percent_of_their_mean_size": null}}}, {"quantity": "the tetragonal phase's static permittivity normal to the film, with its fourfold axis in the film's plane", "methods_and_checks": ["DFT, for one domain at 0 K, from structures that the learned potential PET-MAD proposed. Each functional has its own relaxations. Against measurements, the static permittivity of stress-free cells in r²SCAN+rVV10 had errors of −31 to +145% (8 values) in HfO2 and its alloys and −11 to +27% (6 values) in ZrO2 and its alloys."], "members": [{"member": "n = 0 (Zr32O64)", "note": "In every method the tetragonal cell has distorted with the cell's own period, and only 0% of the Hf and Zr that could have eight bonds keep them. That can halve its permittivity.", "r²SCAN+rVV10": 20.3, "r²SCAN": 20.7, "LDA": 19.7}, {"member": "n = 4 (Zr28Ti4O64)", "note": "In every method the tetragonal cell has distorted with the cell's own period, and only 36 to 39% of the Hf and Zr that could have eight bonds keep them. That can halve its permittivity.", "r²SCAN+rVV10": 45.0, "PBEsol": 45.0, "LDA": 43.9}], "agreement": {"margin": 0.4, "all methods": {"on_each_member's_sign": {"agree": 2, "disagree": 0}, "on_each_pair's_order": {"agree": 1, "disagree": 0}}, "LDA against r²SCAN+rVV10": {"on_each_member's_sign": {"agree": 2, "disagree": 0}, "on_each_pair's_order": {"agree": 1, "disagree": 0}, "mean_difference": -0.85, "mean_absolute_difference_as_percent_of_the_mean_size": 2.6, "mean_absolute_difference_in_changes_between_members_as_percent_of_their_mean_size": 2.0}}}, {"quantity": "the monoclinic phase's static permittivity normal to the film, with its long axis (when stress-free) in the film's plane and its twofold axis in the film's plane", "methods_and_checks": ["DFT, for one domain at 0 K, from structures that the learned potential PET-MAD proposed. Each functional has its own relaxations. Against measurements, the static permittivity of stress-free cells in r²SCAN+rVV10 had errors of −31 to +145% (8 values) in HfO2 and its alloys and −11 to +27% (6 values) in ZrO2 and its alloys."], "members": [{"member": "n = 0 (Zr32O64)", "r²SCAN+rVV10": 22.2, "r²SCAN": 22.6, "PBEsol": 23.3, "LDA": 22.0}, {"member": "n = 2 (Zr30Ti2O64)", "r²SCAN+rVV10": 24.5, "r²SCAN": 25.4, "PBEsol": 25.1, "LDA": 23.5}, {"member": "n = 4 (Zr28Ti4O64)", "r²SCAN+rVV10": 25.8, "r²SCAN": 26.9, "PBEsol": 26.4, "LDA": 24.7}], "agreement": {"margin": 0.2, "all methods": {"on_each_member's_sign": {"agree": 3, "disagree": 0}, "on_each_pair's_order": {"agree": 3, "disagree": 0}}, "r²SCAN against r²SCAN+rVV10": {"on_each_member's_sign": {"agree": 3, "disagree": 0}, "on_each_pair's_order": {"agree": 3, "disagree": 0}, "mean_difference": 0.8, "mean_absolute_difference_as_percent_of_the_mean_size": 3.3, "mean_absolute_difference_in_changes_between_members_as_percent_of_their_mean_size": 19.4}, "PBEsol against r²SCAN+rVV10": {"on_each_member's_sign": {"agree": 3, "disagree": 0}, "on_each_pair's_order": {"agree": 3, "disagree": 0}, "mean_difference": 0.767, "mean_absolute_difference_as_percent_of_the_mean_size": 3.2, "mean_absolute_difference_in_changes_between_members_as_percent_of_their_mean_size": 13.9}, "LDA against r²SCAN+rVV10": {"on_each_member's_sign": {"agree": 3, "disagree": 0}, "on_each_pair's_order": {"agree": 3, "disagree": 0}, "mean_difference": -0.767, "mean_absolute_difference_as_percent_of_the_mean_size": 3.2, "mean_absolute_difference_in_changes_between_members_as_percent_of_their_mean_size": 25.0}}}]}